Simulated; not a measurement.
{"formula": "Li2PaS3", "space_group": "C2/m", "property": "relaxed structure and formation energy", "method": {"name": "r²SCAN", "program": "dft", "known_error": "On compounds of Pa to Cm in our tests, with or without rVV10, it missed over 50 measured formation enthalpies by 0.07 to 0.08 eV per atom and 147 volumes by 2.2% on average. Its competing phases and elements may have used any of our builds. Put on one zero, their energies agreed within 0.13 meV per atom in nine of ten, but about one magnetic run in fifty ended in another state."}, "notes": ["A learned potential took the relaxation's first steps, and DFT finished it. No distortion of lower symmetry was looked for, except any that an order of spins or orbitals brings, so the crystal may be unstable against one.", "The values with spin–orbit coupling rest on a further run, with no atom moved and the spins started along c. All the others leave it out. With Pa to Cm we haven't tested the coupling's effect on the formation energy against measurement, and it can differ much between functionals and between programs.", "The hull is built from a list of measured and predicted phases of these elements, in the same method. Most of those were relaxed by a learned potential and then loosely by DFT, which in a few left the potential's cell as it was.", "In our tests the cohesive energies of Th to Cm missed by up to 1 eV per atom.", "A label such as Li1 counts that element's sites, in the structure's order.", "The formation energy is relative to bcc Li, tetragonal Pa and orthorhombic S₈.", "Our list of phases has no other structure of this formula, so none was compared.", "Few compounds of Pa have been made, so a missing competing phase is likelier than usual.", "A partly filled 5f shell has several states in r²SCAN, and a calculation can end in one that is up to 0.1 eV per atom above the lowest, with another gap and another ranking of the magnetic orders.", "The moments on protactinium are the spins alone, without the orbital moment, which opposes the spin and is usually as large or larger. The real moments on protactinium, and their order, may be quite different, or they may vanish.", "Protactinium has no stable isotope, so this crystal is radioactive.", "With spin–orbit coupling a gap in r²SCAN is usually too narrow, so it needn't be nearer the real one than the gap without.", "r²SCAN can choose the wrong magnetic order, or give one to a crystal that really has none."], "caution": "Some of these results are doubtful; see the notes after them.", "values": {"formation_energy_eV_per_atom": -1.726, "energy_above_hull_meV_per_atom": 0, "cohesive_energy_eV_per_atom": 4.79, "band_gap_eV": 0.66, "gap_is_direct": true, "least_direct_gap_eV": 0.66, "density_g_per_cm3": 4.57, "volume_Å3_per_atom": 20.65, "magnetic_order": "antiferromagnetic", "kind_of_order_is_decided_in_this_method": true, "net_moment_μB_per_formula_unit": 0.0, "formation_energy_with_spin_orbit_eV_per_atom": -1.725, "band_gap_with_spin_orbit_eV": 0.51, "dimensions_of_bonding": 3, "is_polar": false, "nearest_neighbours_Å": {"Li–S": 2.69, "Pa–S": 2.73}, "neighbours": {"Li1": "6 S (2 at 2.69 and 4 at 2.76 Å) [LiS₆ octahedron]", "Li2": "6 S (4 at 2.77 and 2 at 2.80 Å) [LiS₆ octahedron]", "Li3": "6 S (2 at 2.72, 2 at 2.74 and 2 at 2.77 Å) [LiS₆ octahedron]", "Pa": "6 S (4 at 2.73 and 2 at 2.74 Å) [PaS₆ octahedron]", "S1": "4 Li (1 at 2.69, 2 at 2.74 and 1 at 2.80 Å) and 2 Pa at 2.74 Å", "S2": "4 Li (1 at 2.72, 1 at 2.76 and 2 at 2.77 Å) and 2 Pa at 2.73 Å"}, "shortest_distances_of_other_pairs_Å": {"Li–Li": 3.82, "Li–Pa": 3.83, "Pa–Pa": 3.93}, "lowest_mixture_of_other_formulas": [{"formula": "Li3PaS4", "space_group": "P2/c", "share_of_atoms": 0.485, "formation_energy_eV_per_atom": -1.694, "structure_is_from": "Alexandria"}, {"formula": "Pa7S12", "space_group": "P-6", "share_of_atoms": 0.288, "formation_energy_eV_per_atom": -1.924, "structure_is_by_analogy": true}, {"formula": "Li2S", "space_group": "Fm-3m", "share_of_atoms": 0.227, "formation_energy_eV_per_atom": -1.511, "structure_is_from": "the Materials Project"}], "energy_above_that_mixture_meV_per_atom": -7}, "structure": {"cell": {"a": 6.821, "b": 11.793, "c": 6.573, "beta": 110.36}, "sites": [["Li", "2a", 0, 0, 0], ["Li", "2d", 0, 0.5, 0.5], ["Li", "4g", 0, 0.3349, 0], ["Pa", "4h", 0, 0.1667, 0.5], ["S", "4i", 0.2443, 0, 0.7543], ["S", "8j", 0.2469, 0.1695, 0.2507]], "relaxed_in": "r²SCAN", "before_relaxation": {"source": "a guess, made by putting other elements into another crystal's structure, and relaxing or resizing it with learned potentials", "space_group": "C2/m", "cell": {"a": 6.703, "b": 11.594, "c": 6.527, "beta": 110.06}, "sites": [["Li", "2a", 0, 0, 0], ["Li", "2d", 0, 0.5, 0.5], ["Li", "4g", 0, 0.3359, 0], ["Pa", "4h", 0, 0.1661, 0.5], ["S", "4i", 0.2501, 0, 0.7555], ["S", "8j", 0.2477, 0.1677, 0.2478]]}}, "notes_on_the_results": {"notes": ["Through their 6 S, Li1 and Li3 each share edges with 8 Li and 4 Pa, and corners with 2 Li (Li–S–Li 179 to 180°) and 4 Pa. Through its 6 S, Li2 shares edges with 6 Li and 6 Pa, and corners with 6 Li (Li–S–Li 179 to 180°). Through its 6 S, Pa shares edges with 9 Li and 3 Pa, and corners with 6 Li.", "The relaxed crystal is itself among the listed phases, one built by analogy with a form of Li₂US₃.", "Against the structure on which the magnetic orders were first compared, the lowest one's relaxation strains the crystal by up to 2.5% and shifts atoms by up to 0.06 Å.", "The band gap is direct, at the zone-boundary point k = (0, 1, 0). r²SCAN puts the filled 5f levels of protactinium too high and the empty ones too low, so the real gap may be much wider than r²SCAN's. Here k is in the reciprocal axes of the conventional cell.", "Spin–orbit coupling changes the gap by at most a third, and on average narrows the direct gaps by under a third of the least one, so the bands are taken not to be inverted by it."]}, "run_times": {"relaxation_and_ground_state": ["The learned potential PET-MAD, first guess at the structure, which DFT may not use (12 atoms): 12 s on 4 vCPUs (AMD EPYC).", "r²SCAN single point, 5 runs (12 atoms): from 8 s (100 k-points, light settings) to 15 s (96 k-points, spin-polarised, light settings) on 4 vCPUs, summing to 59 s.", "r²SCAN single point, 16 runs (spin-polarised): from 4 s (12 atoms, 128 k-points, light settings) to 21 s (12 atoms, 180 k-points) on 16 vCPUs, summing to 2.9 min.", "r²SCAN relaxation, 4 runs (spin-polarised): from 15 s (12 atoms, 192 k-points, 7 steps) to 35 s (24 atoms, 48 k-points, 6 steps) on 16 vCPUs, summing to 1.8 min.", "r²SCAN single point with band energies, 2 runs (12 atoms, 180 k-points, spin-polarised): 17 s (bands at 18 k-points) and 18 s (bands at 150 k-points) on 16 vCPUs.", "r²SCAN single point with band energies (12 atoms, 60 k-points, bands at 10 k-points, spin-polarised): 32 s on 4 vCPUs (Intel Xeon).", "r²SCAN+SOC single point with band energies, 2 runs (12 atoms, 60 k-points): 14 s (bands at 10 k-points) and 43 s (with a search for the band edges over many further k-points) on 16 vCPUs.", "Together these used 1.8 vCPU-hours."]}}